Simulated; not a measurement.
{"formula": "Rb2VCl4F", "space_group": "P4/mmm", "property": "relaxed structure and formation energy", "method": {"name": "r²SCAN+U+rVV10 (U = 1 eV on V)", "program": "dft", "known_error": "On oxides and halides with a U in our tests, it missed measured formation enthalpies by 0.03 eV per atom and volumes by 2% on average. Its competing phases and elements may have used any of our builds. Put on one zero, their energies agreed within 0.13 meV per atom in nine of ten, but about one magnetic run in fifty ended in another state."}, "notes": ["A learned potential took the relaxation's first steps, and DFT finished it. No distortion of lower symmetry was looked for, except any that an order of spins or orbitals brings, so the crystal may be unstable against one.", "The hull is built from a list of measured and predicted phases of these elements, in the same method. Most of those were relaxed by a learned potential and then loosely by DFT, which in a few left the potential's cell as it was.", "The energies of the metals with a U, and of O₂, F₂ and Cl₂, each have a shift that is fitted to measured formation enthalpies.", "In our tests on fluorides of Cr and Co, the method favoured the metal's higher valence by about 0.2 eV per metal atom, which bears on the energy above the hull.", "The formation energy is relative to bcc Rb, V's fitted energy, Cl₂'s fitted energy and F₂'s fitted energy.", "Our list of phases has no other structure of this formula, so none was compared.", "Its gap is called direct or indirect in the zone of the magnetic cell, which is twice as large as the crystal's primitive cell and folds its bands.", "In our tests on five chlorides and bromides, the gap in r²SCAN with a U was up to 1.5 eV too narrow. We have tested no fluoride, whose gap may be several eV too narrow.", "r²SCAN+U+rVV10 can choose the wrong magnetic order, or give one to a crystal that really has none."], "caution": "Some of these results are doubtful; see the notes after them.", "structure": {"cell": {"a": 7.422, "c": 3.971}, "sites": [["Rb", "2e", 0, 0.5, 0.5], ["V", "1a", 0, 0, 0], ["Cl", "4j", 0.2276, 0.2276, 0], ["F", "1b", 0, 0, 0.5]], "relaxed_in": "r²SCAN+U+rVV10 (U = 1 eV on V)", "before_relaxation": {"source": "a calculated one, made by putting other elements into a structure from the Materials Project or the Crystallography Open Database and relaxing it with the learned potential PET-OMat", "space_group": "P4/mmm", "cell": {"a": 7.652, "c": 4.071}, "sites": [["Rb", "2e", 0, 0.5, 0.5], ["V", "1a", 0, 0, 0], ["Cl", "4j", 0.2232, 0.2232, 0], ["F", "1b", 0, 0, 0.5]]}}, "values": {"formation_energy_eV_per_atom": -2.203, "energy_above_hull_meV_per_atom": 1, "band_gap_eV": 1.67, "gap_is_direct": false, "least_direct_gap_eV": 1.68, "density_g_per_cm3": 2.9, "volume_Å3_per_atom": 27.34, "magnetic_order": "antiferromagnetic", "kind_of_order_is_decided_in_this_method": true, "net_moment_μB_per_formula_unit": 0.0, "dimensions_of_bonding": 3, "is_polar": false, "nearest_neighbours_Å": {"V–F": 1.99, "V–Cl": 2.39, "Rb–Cl": 3.3}, "neighbours": {"Rb": "8 Cl at 3.30 Å [RbCl₈ cube]", "V": "2 F at 1.99 Å (180° apart) and 4 Cl at 2.39 Å [VF₂Cl₄ octahedron]", "Cl": "1 V at 2.39 Å and 4 Rb at 3.30 Å", "F": "2 V at 1.99 Å (180° apart)"}, "shortest_distances_of_other_pairs_Å": {"Rb–Rb": 3.97, "V–V": 3.97}, "lowest_mixture_of_other_formulas": [{"formula": "Rb3VCl6", "space_group": "P2_1/c", "share_of_atoms": 0.833, "formation_energy_eV_per_atom": -2.007, "structure_is_by_analogy": true}, {"formula": "VF3", "space_group": "R-3c", "share_of_atoms": 0.167, "formation_energy_eV_per_atom": -3.189}], "energy_above_that_mixture_meV_per_atom": 1}, "notes_on_the_results": {"notes": ["Through its 4 Cl and 2 F, V shares corners with 2 V (V–F–V 180°). That count leaves out Rb.", "Occupations of the d shells' natural orbitals, out of 1 for each spin, with U = 1 eV on V: V, majority 0.99 × 2, 0.29, 0.21, 0.12 and minority 0.24, 0.18, 0.09, 0.07 × 2.", "The electrons with a U may settle in several states, and this is the lowest that a search found in this cell. The orbitals with a U have less symmetry than the starting structure, and the atoms were free to follow."]}, "run_times": {"relaxation_and_ground_state": ["r²SCAN+U+rVV10 single point, 14 runs: from 9 s (8 atoms, 54 k-points, light settings) to 15 s (16 atoms, 20 k-points, spin-polarised, light settings) on 4 vCPUs, summing to 3.0 min.", "r²SCAN+U+rVV10 single point, 5 runs (16 atoms, spin-polarised, light settings): from 6 s (24 k-points) to 9 s (3×3×3 k-mesh) on 16 vCPUs (AMD EPYC), summing to 37 s.", "r²SCAN+U+rVV10 search for the lowest filling of the orbitals, 2 runs (spin-polarised, light settings): 18 s (16 atoms, 9 k-points) and 1.8 min (8 atoms, 12 k-points) on 4 vCPUs.", "r²SCAN+U+rVV10 relaxation (8 atoms, 54 k-points, spin-polarised, 6 steps): 32 s on 4 vCPUs (AMD EPYC).", "r²SCAN+U+rVV10 relaxation, 4 runs (spin-polarised): from 12 s (8 atoms, 54 k-points, 3 steps) to 32 s (8 atoms, 192 k-points, 2 steps) on 16 vCPUs (AMD EPYC), summing to 95 s.", "r²SCAN+U+rVV10 single point with band energies, 2 runs (16 atoms, 96 k-points, spin-polarised): 26 s (bands at 66 k-points) and 29 s (bands at 31 k-points) on 16 vCPUs (AMD EPYC).", "Together these used 72 vCPU-minutes."]}}